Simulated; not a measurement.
{"formula": "C14H10Cl4FeO2S7", "space_group": "P-1", "property": "electric field gradients and quadrupole couplings", "method": {"name": "r²SCAN+rVV10", "program": "dft", "known_error": "In our tests on 74 crystals, none a known magnet or with a U, 83 quadrupole couplings lay typically 10% from the measured ones, but small ones can be far off, and in four salts with nearly degenerate d orbitals Fe's Mössbauer splittings were mostly 1.6 to 3 times too large."}, "notes": ["The gradients are for atoms at rest. Vzz is the tensor's principal value of largest size. A coupling is the size of eQVzz/h, for the isotope's tabulated quadrupole moment Q (Stone, IAEA, INDC(NDS)-0833, 2021). A site's number counts its element's sites in the structure's order.", "The gradients are those of the magnetic state, whose order, uneven filling of the orbitals or slight distortion can give a site a gradient or an asymmetry that the structure's symmetry forbids. Where it makes a site's atoms differ, the largest is given. An NQR line leaves out the hyperfine field of that order, which would split it.", "Our tests had no ²H. Where water or a CH₃, NH₃ or NH₄ group turns, a measured coupling is an average, and can be far smaller.", "The remaining notes are on the crystal's structure and ground state.", "Without a U, the gap in r²SCAN+rVV10 of a compound with moments on an open d shell can be several times too narrow.", "r²SCAN+rVV10 can choose the wrong magnetic order, or give one to a crystal that really has none."], "caution": "Some of these results are doubtful; see the notes after them.", "structure": {"cell": {"a": 7.346, "b": 9.05, "c": 17.357, "alpha": 100.48, "beta": 94.68, "gamma": 108.46}, "sites": [["Fe", "2i", 0.1042, 0.0482, 0.1528], ["H", "2i", 0.0742, 0.6545, 0.7462], ["H", "2i", 0.0982, 0.4557, 0.0739], ["H", "2i", 0.1928, 0.6317, 0.9892], ["H", "2i", 0.2934, 0.3864, 0.0624], ["H", "2i", 0.2708, 0.6721, 0.819], ["H", "2i", 0.3527, 0.5312, 0.9587], ["H", "2i", 0.3928, 0.7987, 0.7063], ["H", "2i", 0.3749, 0.2461, 0.9664], ["H", "2i", 0.4624, 0.8596, 0.0399], ["H", "2i", 0.4689, 0.6321, 0.7105], ["C", "2i", 0.0847, 0.3754, 0.6732], ["C", "2i", 0.0956, 0.8317, 0.451], ["C", "2i", 0.136, 0.4477, 0.6116], ["C", "2i", 0.2026, 0.6212, 0.758], ["C", "2i", 0.2153, 0.9682, 0.5041], ["C", "2i", 0.2544, 0.4947, 0.0726], ["C", "2i", 0.3144, 0.5977, 0.0101], ["C", "2i", 0.3436, 0.6702, 0.7015], ["C", "2i", 0.3649, 0.6064, 0.1483], ["C", "2i", 0.4105, 0.1699, 0.6324], ["C", "2i", 0.4852, 0.7518, 0.0515], ["C", "2i", 0.4694, 0.2501, 0.5716], ["C", "2i", 0.4865, 0.7446, 0.1366], ["C", "2i", 0.4755, 0.2317, 0.7138], ["O", "2i", 0.1399, 0.4491, 0.7494], ["O", "2i", 0.2488, 0.5994, 0.62], ["S", "2i", 0.0409, 0.3339, 0.5173], ["S", "2i", 0.0714, 0.8197, 0.35], ["S", "2i", 0.237, 0.9779, 0.6046], ["S", "2i", 0.3529, 0.1374, 0.4759], ["S", "2i", 0.3555, 0.5827, 0.2444], ["S", "2i", 0.3747, 0.566, 0.4167], ["S", "2i", 0.3825, 0.1184, 0.7802], ["Cl", "2i", 0.0177, 0.7883, 0.1388], ["Cl", "2i", 0.1153, 0.8895, 0.9148], ["Cl", "2i", 0.1376, 0.1674, 0.2791], ["Cl", "2i", 0.3898, 0.138, 0.1159]], "relaxed_in": "r²SCAN+rVV10", "starting_structure": "a measured one from the Crystallography Open Database"}, "values": {"sites": {"Fe": {"Vzz_1e21_V_per_m2": 1.41, "asymmetry": 0.27}, "H1": {"Vzz_1e21_V_per_m2": 2.58, "asymmetry": 0.08, "isotope": "2H", "quadrupole_coupling_size_MHz": 0.178, "highest_NQR_line_MHz": 0.137}, "H2": {"Vzz_1e21_V_per_m2": 2.77, "asymmetry": 0.04, "isotope": "2H", "quadrupole_coupling_size_MHz": 0.191, "highest_NQR_line_MHz": 0.145}, "H3": {"Vzz_1e21_V_per_m2": 2.79, "asymmetry": 0.03, "isotope": "2H", "quadrupole_coupling_size_MHz": 0.193, "highest_NQR_line_MHz": 0.146}, "H4": {"Vzz_1e21_V_per_m2": 2.7, "asymmetry": 0.03, "isotope": "2H", "quadrupole_coupling_size_MHz": 0.187, "highest_NQR_line_MHz": 0.142}, "H5": {"Vzz_1e21_V_per_m2": 2.73, "asymmetry": 0.09, "isotope": "2H", "quadrupole_coupling_size_MHz": 0.188, "highest_NQR_line_MHz": 0.145}, "H6": {"Vzz_1e21_V_per_m2": 2.79, "asymmetry": 0.02, "isotope": "2H", "quadrupole_coupling_size_MHz": 0.193, "highest_NQR_line_MHz": 0.146}, "H7": {"Vzz_1e21_V_per_m2": 2.76, "asymmetry": 0.08, "isotope": "2H", "quadrupole_coupling_size_MHz": 0.191, "highest_NQR_line_MHz": 0.147}, "H8": {"Vzz_1e21_V_per_m2": 2.72, "asymmetry": 0.04, "isotope": "2H", "quadrupole_coupling_size_MHz": 0.188, "highest_NQR_line_MHz": 0.143}, "H9": {"Vzz_1e21_V_per_m2": 2.72, "asymmetry": 0.03, "isotope": "2H", "quadrupole_coupling_size_MHz": 0.188, "highest_NQR_line_MHz": 0.142}, "H10": {"Vzz_1e21_V_per_m2": 2.64, "asymmetry": 0.07, "isotope": "2H", "quadrupole_coupling_size_MHz": 0.182, "highest_NQR_line_MHz": 0.14}, "C1": {"Vzz_1e21_V_per_m2": 1.76, "asymmetry": 0.31}, "C2": {"Vzz_1e21_V_per_m2": 1.81, "asymmetry": 0.1}, "C3": {"Vzz_1e21_V_per_m2": 1.81, "asymmetry": 0.17}, "C4": {"Vzz_1e21_V_per_m2": 5.16, "asymmetry": 0.28}, "C5": {"Vzz_1e21_V_per_m2": 1.39, "asymmetry": 0.48}, "C6": {"Vzz_1e21_V_per_m2": 1.55, "asymmetry": 0.42}, "C7": {"Vzz_1e21_V_per_m2": 1.35, "asymmetry": 0.83}, "C8": {"Vzz_1e21_V_per_m2": 5.2, "asymmetry": 0.18}, "C9": {"Vzz_1e21_V_per_m2": -2.17, "asymmetry": 0.28}, "C10": {"Vzz_1e21_V_per_m2": 1.92, "asymmetry": 0.02}, "C11": {"Vzz_1e21_V_per_m2": 1.69, "asymmetry": 0.45}, "C12": {"Vzz_1e21_V_per_m2": -2.08, "asymmetry": 0.16}, "C13": {"Vzz_1e21_V_per_m2": -2.49, "asymmetry": 0.03}, "C14": {"Vzz_1e21_V_per_m2": -1.58, "asymmetry": 0.55}, "O1": {"Vzz_1e21_V_per_m2": 16.9, "asymmetry": 0.86, "isotope": "17O", "quadrupole_coupling_size_MHz": 10.5, "highest_NQR_line_MHz": 2.83}, "O2": {"Vzz_1e21_V_per_m2": 16.9, "asymmetry": 0.83, "isotope": "17O", "quadrupole_coupling_size_MHz": 10.5, "highest_NQR_line_MHz": 2.85}, "S1": {"Vzz_1e21_V_per_m2": 17.7, "asymmetry": 0.85, "isotope": "33S", "quadrupole_coupling_size_MHz": 29.7, "highest_NQR_line_MHz": 16.5}, "S2": {"Vzz_1e21_V_per_m2": 17.7, "asymmetry": 0.85, "isotope": "33S", "quadrupole_coupling_size_MHz": 29.7, "highest_NQR_line_MHz": 16.6}, "S3": {"Vzz_1e21_V_per_m2": 18.6, "asymmetry": 0.96, "isotope": "33S", "quadrupole_coupling_size_MHz": 31.2, "highest_NQR_line_MHz": 17.8}, "S4": {"Vzz_1e21_V_per_m2": 18.6, "asymmetry": 0.77, "isotope": "33S", "quadrupole_coupling_size_MHz": 31.1, "highest_NQR_line_MHz": 17.0}, "S5": {"Vzz_1e21_V_per_m2": 16.8, "asymmetry": 0.5, "isotope": "33S", "quadrupole_coupling_size_MHz": 28.2, "highest_NQR_line_MHz": 14.7}, "S6": {"Vzz_1e21_V_per_m2": -17.9, "asymmetry": 0.94, "isotope": "33S", "quadrupole_coupling_size_MHz": 30.1, "highest_NQR_line_MHz": 17.1}, "S7": {"Vzz_1e21_V_per_m2": 16.8, "asymmetry": 0.52, "isotope": "33S", "quadrupole_coupling_size_MHz": 28.2, "highest_NQR_line_MHz": 14.7}, "Cl1": {"Vzz_1e21_V_per_m2": 8.64, "asymmetry": 0.12, "Vzz_axis": "towards a neighbouring Fe", "isotope": "35Cl", "quadrupole_coupling_size_MHz": 17.1, "highest_NQR_line_MHz": 8.55}, "Cl2": {"Vzz_1e21_V_per_m2": 8.95, "asymmetry": 0.12, "Vzz_axis": "towards a neighbouring Fe", "isotope": "35Cl", "quadrupole_coupling_size_MHz": 17.7, "highest_NQR_line_MHz": 8.86}, "Cl3": {"Vzz_1e21_V_per_m2": 9.21, "asymmetry": 0.11, "Vzz_axis": "towards a neighbouring Fe", "isotope": "35Cl", "quadrupole_coupling_size_MHz": 18.2, "highest_NQR_line_MHz": 9.11}, "Cl4": {"Vzz_1e21_V_per_m2": 8.9, "asymmetry": 0.14, "Vzz_axis": "towards a neighbouring Fe", "isotope": "35Cl", "quadrupole_coupling_size_MHz": 17.6, "highest_NQR_line_MHz": 8.83}}}, "ground_state": {"method": "r²SCAN+rVV10", "program": "dft", "energy_above_hull_meV_per_atom": 228, "magnetic_order": "antiferromagnetic"}, "notes_on_the_results": {"notes": ["By Löwdin's projections, Cl2's p orbital along the axis of Vzz holds 1.75 electrons, and the two across it 1.90 each on average; Cl3's p orbital along the axis of Vzz holds 1.76 electrons, and the two across it 1.91 each on average; Cl4's p orbital along the axis of Vzz holds 1.75 electrons, and the two across it 1.90 each on average. These counts move charge from anions to cations, so they compare only between sites with like neighbours, and to about 0.03 electron. In our tests an imbalance of under 0.2 electron followed the gradient poorly.", "Where the asymmetry is near 1, Vzz's sign and axis say little."]}, "run_times": {"this_property": ["r²SCAN+rVV10 single point with electric field gradients (152 atoms, 24 k-points, spin-polarised): 49 min on 16 vCPUs (Intel Xeon).", "r²SCAN+rVV10 single point (152 atoms, 24 k-points, spin-polarised): 35 min on 16 vCPUs (Intel Xeon).", "Together these used 22 vCPU-hours."]}}